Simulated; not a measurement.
{"formula": "Hf2Be17", "space_group": "P6_3/mmc", "property": "plasma frequency and Fermi velocity", "method": {"name": "r²SCAN", "program": "The DFT code and BoltzTraP2 26.3.1", "known_error": "In our tests on 28 metals, its plasma frequencies missed the measured ones by 13% in the median and were mostly too high, most of all in the magnets Fe and FeSn, at 1.7 and 2.6 times the measured."}, "notes": ["BoltzTraP2 interpolated the bands from 360 irreducible k-points. The sums over the Fermi surface are at 300 K, without spin–orbit coupling. The plasma frequency is Drude's, unscreened. All electrons are taken to have one mean free path λ, which isn't calculated. Correlations that make electrons heavier are left out."], "values": {"plasma_frequency_eV": 4.28, "rms_fermi_velocity_1e5_m_per_s": 7.03, "resistivity_times_mean_free_path_1e-16_ohm_m2": 19.6, "lowest_plasma_frequency_eV": 4.01, "highest_plasma_frequency_eV": 4.78, "resistivity_times_mean_free_path_along_best_axis_1e-16_ohm_m2": 15.5, "resistivity_times_mean_free_path_along_worst_axis_1e-16_ohm_m2": 22.7}, "structure": {"cell": {"a": 7.461, "c": 7.278}, "sites": [["Hf", "2b", 0, 0, 0.25], ["Hf", "2c", "1/3", "2/3", 0.25], ["Be", "4f", "1/3", "2/3", 0.6057], ["Be", "6g", 0.5, 0, 0], ["Be", "12j", 0.3775, 0.0459, 0.25], ["Be", "12k", 0.165, 0.33, 0.0127]], "relaxed_in": "r²SCAN", "starting_structure": "a calculated one from the Materials Project"}, "ground_state": {"method": "r²SCAN", "program": "dft", "energy_above_hull_meV_per_atom": 0, "magnetic_order": "none"}, "notes_on_the_results": {"notes": ["The plasma frequency is 4.01 eV in the ab plane and 4.78 along c, with a root mean square of 4.28. On their own k-mesh, these sums have 0.13 states per eV and atom at the Fermi level.", "The resistivity times λ is 22.7 × 10⁻¹⁶ Ω m² in the ab plane and 15.5 along c, with a harmonic mean of 19.6."]}, "run_times": {"this_property": ["r²SCAN single point with band energies, 7 runs (38 atoms, 162 k-points): from 14 s (bands at 32 k-points) to 37 s (bands at 320 k-points) on 16 vCPUs (AMD EPYC), summing to 2.8 min.", "BoltzTraP2, band interpolation and Boltzmann transport, 4 runs (38 atoms, 6 bands): from 5 s (32 irreducible k-points) to 7 s (360 irreducible k-points) on 4 vCPUs (AMD EPYC), summing to 22 s.", "Together these used 46 vCPU-minutes."]}}